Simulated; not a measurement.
{"formula": "Zr2NiSi", "space_group": "Amm2", "property": "electric field gradients and quadrupole couplings", "method": {"name": "r²SCAN", "program": "our DFT code", "known_error": "In our tests on 74 crystals, none a known magnet or with a U, 83 quadrupole couplings lay typically 10% from the measured ones, but small ones can be far off, and in four salts with nearly degenerate d orbitals Fe's Mössbauer splittings were mostly 1.6 to 3 times too large."}, "notes": ["The gradients are for atoms at rest. Vzz is the tensor's principal value of largest size. A coupling is the size of eQVzz/h, for the isotope's tabulated quadrupole moment Q (Stone, IAEA, INDC(NDS)-0833, 2021). A site's number counts its element's sites in the structure's order.", "The gradient at Ni is less sure than the known error says. In our repeats of gradients over 0.3 × 10²¹ V/m² that passed our other checks, our DFT code's and VASP's sizes differed by over a quarter at 17 of 48 sites of Ni and 12 of 44 of Ir, against 4% of all others.", "The gradients are those of the magnetic state, whose order, uneven filling of the orbitals or slight distortion can give a site a gradient or an asymmetry that the structure's symmetry forbids. Where it makes a site's atoms differ, the largest is given. An NQR line leaves out the hyperfine field of that order, which would split it."], "caution": "Some of these results are doubtful; see the notes after them.", "values": {"sites": {"Zr1": {"Vzz_1e21_V_per_m2": -2.07, "asymmetry": 0.81, "isotope": "91Zr", "quadrupole_coupling_size_MHz": 8.82, "highest_NQR_line_MHz": 2.41}, "Zr2": {"Vzz_1e21_V_per_m2": -0.64, "asymmetry": 0.66, "isotope": "91Zr", "quadrupole_coupling_size_MHz": 2.74, "highest_NQR_line_MHz": 0.767}, "Ni": {"Vzz_1e21_V_per_m2": 2.67, "asymmetry": 0.01, "Vzz_axis": "along b", "isotope": "61Ni", "quadrupole_coupling_size_MHz": 10.5, "highest_NQR_line_MHz": 5.24}, "Si": {"Vzz_1e21_V_per_m2": 0.23, "asymmetry": 0.99}}}, "structure": {"cell": {"a": 3.759, "b": 3.72, "c": 9.984}, "sites": [["Zr", "2a", 0, 0, 0], ["Zr", "2b", 0.5, 0, 0.2902], ["Ni", "2a", 0, 0, 0.7185], ["Si", "2b", 0.5, 0, 0.5743]], "relaxed_in": "r²SCAN", "starting_structure": "a calculated one from the Alexandria database"}, "ground_state": {"method": "r²SCAN", "program": "our DFT code", "energy_above_hull_meV_per_atom": 57, "magnetic_order": "ferromagnetic", "kind_of_order_is_decided_in_this_method": false}, "notes_on_the_results": {"notes": ["By Löwdin's projections, Ni's d orbitals hold 8.79 electrons, and dxy + dx²−y² − (dxz + dyz)/2 − dz² is −0.02, with z along the axis of Vzz. These counts move charge from anions to cations, so they compare only between sites with like neighbours, and to about 0.03 electron. A positive imbalance makes Vzz more positive, but uneven p orbitals, which aren't counted, often outweigh it.", "At Zr1, Zr2 and Si, a coarser mesh of k-points may change the gradient by up to a quarter, or by 0.04 × 10²¹ V/m² where it is small.", "Where the asymmetry is near 1, Vzz's sign and axis say little.", "The remaining notes are on the crystal's structure and ground state.", "Another structure of this formula, one from Alexandria in space group P2_1/m, lies 10 meV per atom below the crystal.", "The magnetic order is undecided, since the lowest states are too close to rank with confidence. DFT often gives a metal weak moments that the real one lacks, so this one's may not be real."]}, "run_times": {"this_property": ["Our DFT code, r²SCAN single point with electric field gradients, 2 runs (4 atoms, spin-polarised): 1.7 min (14,400 k-points) and 1.9 min (5,760 k-points) on 16 vCPUs.", "Our DFT code, r²SCAN single point (4 atoms, 3,240 k-points, spin-polarised): 34 s on 16 vCPUs (AMD EPYC).", "Together these used 67 vCPU-minutes."]}}